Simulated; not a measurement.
{"formula": "Co3Ga2Ge", "space_group": "Cmmm", "property": "surface energy and work function", "of": {"face": "(1 1 0)", "terminations": ["Ga, with Co at 0.65 Å and Ge at 1.26 Å beneath it as cut", "Co, with Ga at 0.65 Å, Co at 1.30 Å and Ge at 1.92 Å beneath it as cut"]}, "method": {"name": "r²SCAN on a slab", "program": "dft", "known_error": "In our r²SCAN tests on four faces of Fe and Ni, work functions were 0.25 to 1.0 eV too low, and Fe's mean surface energy matched measurement; other magnets' are untested."}, "notes": ["The slab was started in the crystal's magnetic order, and no other was tried at the face.", "The surface stress is rough: in our test on one face of a metal, it went from 0.8 to 1.9 N/m with the mesh and the thickness.", "The moments are sizes, for each element's outermost atoms, however deep those lie. Each is within a sphere whose radius is about 0.4 of its atom's shortest bond, so a change in that bond at the face changes the value by that alone.", "The slab's two sides differ, so its energy and stress are their means, and any pair of numbers is in the order of the terminations.", "The slab is bare and stoichiometric. A learned potential (PET-OMat) chose its cut and starting positions, from which r²SCAN relaxed it, with its middle held. A reconstruction may have been missed, and no other thickness was tried.", "The remaining notes are on the crystal's structure and ground state.", "r²SCAN puts the magnetic metals Cr, Fe and Co too low in energy beside many of their compounds, so one that has been made can seem unstable, most of all where that element is among its competing phases.", "r²SCAN can give a metal moments that are too large, or that the real one lacks, and can choose the wrong order."], "caution": "Some of these results are doubtful; see the notes after them.", "structure": {"cell": {"a": 4.045, "b": 12.151, "c": 2.857}, "sites": [["Co", "2a", 0, 0, 0], ["Co", "4i", 0, 0.3396, 0], ["Ga", "4j", 0, 0.1706, 0.5], ["Ge", "2c", 0.5, 0, 0.5]], "relaxed_in": "r²SCAN", "starting_structure": "a calculated one from the Alexandria database", "slab": {"atoms": 18, "thickness_A": 11.5, "surface_cell": {"a": 2.86, "b": 6.4, "gamma": 90.0}}}, "values": {"mean_surface_energy_J_per_m2": 1.75, "work_function_eV": [4.37, 4.42], "mean_tensile_surface_stress_averaged_over_directions_N_per_m": 1.9, "outer_atoms_move_out_from_slab_middle_A": [{"Ga": -0.04}, {"Co": -0.13}], "moment_within_spheres_of_topmost_atoms_μB": [{"Co": 0.76}, {"Co": 1.6}], "their_moment_within_spheres_in_the_crystal_μB": [{"Co": 0.76}, {"Co": 0.74}]}, "ground_state": {"method": "r²SCAN", "program": "dft", "energy_above_hull_meV_per_atom": 56, "magnetic_order": "ferromagnetic"}, "notes_on_the_results": {"notes": ["The final run leaves forces of up to 0.46 eV/Å, so the slab isn't fully relaxed.", "The cut breaks 32.8 Co–Ga (2.48 to 2.52 Å), 10.9 Co–Co (2.81 Å), 10.9 Co–Ge (2.48 Å), 10.9 Ga–Ge (2.90 Å) and 5.5 Ga–Ga (2.79 Å) bonds per nm², for the two new faces together.", "Another cut of this face gives 1.64 J/m²."]}, "run_times": {"this_property": ["The learned potential PET-OMat, first guess at the structure, which DFT may not use (6 atoms): 10 s on 4 vCPUs (AMD EPYC).", "The learned potential PET-OMat, screening and relaxations of candidate slabs, 4 runs (at most 96 atoms): from 28 s (1 face) to 3.3 min (13 faces) on 16 vCPUs, summing to 5.2 min.", "r²SCAN relaxation in a fixed cell (12 atoms, 117 k-points, spin-polarised, cell with vacuum, 4 steps): 75 s on 4 vCPUs (Intel Xeon Platinum 8488C).", "r²SCAN relaxation in a fixed cell, 3 runs (spin-polarised, cell with vacuum): from 2.4 min (18 atoms, 78 k-points, 8 steps) to 13 min (48 atoms, 28 k-points, 9 steps) on 16 vCPUs, summing to 22 min.", "r²SCAN single point (12 atoms, 266 k-points, spin-polarised, cell with vacuum): 95 s on 4 vCPUs (Intel Xeon 6975P-C).", "r²SCAN single point, 7 runs (spin-polarised): from 42 s (6 atoms, 2,907 k-points) to 6.6 min (36 atoms, 100 k-points, cell with vacuum) on 16 vCPUs, summing to 21 min.", "Together these used 13 vCPU-hours.", "These runs were for 4 cuts of its faces together."]}}